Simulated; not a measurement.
{"formula": "Mg3Ru3Ga2B", "space_group": "P-62m", "property": "orbital make-up of the electronic states", "method": {"name": "r²SCAN, with Löwdin's projections of the states", "program": "our DFT code", "known_error": "In our tests on 61 crystals, our DFT code and VASP agreed within 0.05 eV on a centre and 1 point on a share nine times in ten, but another choice of orbitals often changes a share by 10 to 60% of itself, and typically moves a centre by 0.1 eV, or by 0.3 for an early metal's d and 0.7 for a metal's p."}, "notes": ["Our DFT code projects the states on free atoms' orbitals, made orthogonal by Löwdin's method, and our own script averages over energy, so counts and shares are approximate.", "A shell's centre is the mean energy of the middle 80% of its filled states, over all its element's atoms, and its marks are the means around their 10% and 90% points. Its count includes its share of the bonds, so a formally empty shell has one too.", "Energies are from the Fermi level, and states are counted down to −12 eV, or −17 for Ga 4s, Ga 4p and B 2p. A shell may have gaps between its marks, so its centre is a mean and needn't be a level. Weight in a distant band can pull a mark far out, and the centre too.", "Densities of states are of both spins, and are converged to about 5%, except beside narrow peaks and in dips. Those at the Fermi level are averaged over about 0.1 eV, so beside a steep edge they take in its tail.", "The rest of the states lies in shells that aren't named, such as most elements' outer s, or in no orbital, as between the atoms. Most metals' empty p shells aren't projected on, so their neighbours' counts and shares take in part of that weight."], "values": {"filled_shells": {"Ru 4d": {"electrons_per_atom": 7.6, "centre_eV": -1.9, "lower_mark_eV": -4.4, "upper_mark_eV": -0.4}, "Ga 4s": {"electrons_per_atom": 1.4, "centre_eV": -6.75, "lower_mark_eV": -8.9, "upper_mark_eV": -2.4}, "Ga 4p": {"electrons_per_atom": 2.7, "centre_eV": -3.05, "lower_mark_eV": -6.3, "upper_mark_eV": -0.7}, "B 2p": {"electrons_per_atom": 2.6, "centre_eV": -3.59, "lower_mark_eV": -5.0, "upper_mark_eV": -1.0}}, "states_at_the_fermi_level_per_eV_per_atom": 0.47, "mean_states_per_eV_per_atom_in_ranges_from_the_fermi_level": {"−1.5 to 0 eV": 0.94, "−0.3 to 0 eV": 0.73, "0 to 0.3 eV": 0.26, "0 to 1.5 eV": 0.29}, "shares_at_the_fermi_level_percent": {"Ru 4d": 77, "Ga 4p": 11, "B 2p": 4, "Ga 4s": 1, "the rest": 7}, "states_at_the_fermi_level_per_eV_per_atom_of_its_element": {"Ru 4d": 1.09, "Ga 4s": 0.025, "Ga 4p": 0.24, "B 2p": 0.15}}, "structure": {"cell": {"a": 6.806, "c": 3.11}, "sites": [["Mg", "3f", 0.3712, 0, 0], ["Ru", "3g", 0.7513, 0, 0.5], ["Ga", "2d", "1/3", "2/3", 0.5], ["B", "1a", 0, 0, 0]], "relaxed_in": "r²SCAN", "starting_structure": "a calculated one from the Alexandria database"}, "ground_state": {"method": "r²SCAN", "program": "our DFT code", "energy_above_hull_meV_per_atom": 54, "magnetic_order": "none"}, "notes_on_the_results": {"notes": ["Within 1.5 eV of the Fermi level the density of states, per eV and atom and averaged over about 0.1 eV, is highest (1.36) at −0.95 eV. It stays above half of that from −1.38 to −0.38 eV. Within 1.5 eV of the Fermi level it is lowest (0.22) at +0.30 eV."]}, "run_times": {"this_property": ["Our DFT code, r²SCAN single point with density of states (9 atoms, 396 k-points, 2,541-point k-mesh for the density of states): 75 s on 4 vCPUs (AMD EPYC)."]}}